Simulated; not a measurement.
{"material": "amorphous Sr₀.₅Ti₀.₅O₀.₉₁N₀.₃₉ on GaN", "family": "amorphous insulators on GaN and silicon carbide", "design": {"channel": "GaN", "host": "Ti", "guest": "Sr", "share": 0.5, "nitrogen": 0.3}, "what": "one cell of amorphous Sr₀.₅Ti₀.₅O₀.₉₁N₀.₃₉", "formula": "Sr23Ti23N18O42", "method": "Quenched from the melt with the learned potential PET-MAD, which also gave the vibrations, and relaxed with its cell in r²SCAN (our DFT code). The gap with vibrations is from one snapshot, so its difference from the gap at rest is noisy. A gap is at Γ. It passes over one filled level for every 20 anions, and up to as many empty ones that are spread over fewer than ten atoms. The optical permittivity is from r²SCAN in VASP.", "check_against_measurements": {"summary": "Barriers for holes were compared with 18 photoemission values from three groups, mostly of simple oxides on GaN. A change of insulator within one group's values was 0.63 eV off, against 1.03 eV for predicting no change, but among the metal oxides alone it was hardly better than predicting no change. Barriers for electrons failed the same check (1.6 eV off, no better than no change), and oxynitrides, the interface's own dipole and the other properties are unchecked.", "properties": {"barrier for holes": {"bar": "missed, with an error in a change of 0.63 eV, where 0.5 was allowed and predicting no change gives 1.03", "least_change_taken_as_resolved": "0.65 eV"}}, "failed": {"barrier for electrons": "an error in a change of 1.63 eV, against a bar of 0.50 and 1.60 for predicting no change"}}, "known_limit": "Against 12 measured cases on GaN and SiC, ten of this method's conduction edges were within about 0.8 eV, as often high as low. MgO's was about 3 eV too low, and that of an oxide of Al and Ti 1.5 eV too high. So a change in the barrier for electrons between insulators was no better than predicting none.", "caveats": ["By our own rule, a cell is partly crystallised if its cations' strongest Bragg peak is over half a perfect crystal's. Glassy ones have 0.15 to 0.4 of it, and some lie between.", "The hybrid's gaps of these glasses can miss those of real films by about 2 eV either way. Silica's is 9.9 eV against a measured 8.9 (Afanas'ev and Stesmans, 2000), and MgO's barriers on GaN are 2.3 eV for holes and 0.1 for electrons, against a measured 1.2 and 2.8 (Supardan and colleagues, 2019)."], "quench_ps": 13.8, "partly_crystallised": false, "density_g_cm3": 3.852, "optical_permittivity_zz": 3.997, "gap_ev": {"r2scan": 2.911, "hse06": 3.694, "dielectric_dependent_pbe0": 4.428, "dielectric_dependent_pbe0_with_vibrations": 4.154}, "cations": {"Sr": {"anions_around": 6.0, "median_bond_angstrom": 2.575}, "Ti": {"anions_around": 4.304, "median_bond_angstrom": 1.878}}, "largest_force_left_ev_angstrom": 0.051, "structure_from_learned_potential": {"lattice_angstrom": [[12.029, 0.0, 0.0], [0.0, 12.029, 0.0], [0.0, 0.0, 12.029]], "sites_fractional": [["O", 0.1623, 0.8281, 0.3876], ["Sr", 0.5453, 0.7106, 0.1732], ["Ti", 0.0519, 0.7394, 0.4448], ["Ti", 0.2836, 0.5706, 0.2092], ["Sr", 0.3741, 0.2687, 0.7246], ["Sr", 0.8129, 0.5088, 0.7912], ["O", 0.7319, 0.1904, 0.6788], ["O", 0.5256, 0.3322, 0.6029], ["O", 0.2822, 0.4311, 0.6524], ["N", 0.5108, 0.3282, 0.3254], ["O", 0.0812, 0.5939, 0.5], ["O", 0.235, 0.1617, 0.6187], ["Ti", 0.3811, 0.9957, 0.1771], ["Ti", 0.4772, 0.4479, 0.23], ["N", 0.6602, 0.2727, 0.1214], ["Ti", 0.7955, 0.7369, 0.0244], ["Sr", 0.0448, 0.7937, 0.793], ["Ti", 0.7983, 0.2082, 0.0934], ["Sr", 0.1508, 0.4162, 0.8138], ["Sr", 0.8989, 0.2389, 0.7914], ["O", 0.027, 0.8274, 0.5665], ["O", 0.3154, 0.712, 0.1494], ["O", 0.6435, 0.9748, 0.778], ["N", 0.4502, 0.1282, 0.1738], ["N", 0.6173, 0.7601, 0.6638], ["Sr", 0.0828, 0.7183, 0.1103], ["Sr", 0.5815, 0.9509, 0.3965], ["N", 0.9034, 0.3209, 0.1512], ["O", 0.0941, 0.3194, 0.333], ["Ti", 0.5898, 0.4585, 0.6524], ["N", 0.8972, 0.2043, 0.3902], ["O", 0.3318, 0.9862, 0.0112], ["Ti", 0.9662, 0.9813, 0.5761], ["O", 0.1602, 0.606, 0.2829], ["O", 0.4967, 0.5663, 0.5804], ["Sr", 0.7031, 0.2776, 0.4917], ["N", 0.0932, 0.109, 0.2147], ["Sr", 0.3861, 0.4314, 0.4785], ["Ti", 0.3337, 0.6879, 0.9835], ["N", 0.9163, 0.7179, 0.3793], ["O", 0.9298, 0.7826, 0.9743], ["Ti", 0.2954, 0.9095, 0.8747], ["N", 0.3345, 0.4103, 0.1734], ["Ti", 0.9918, 0.0164, 0.1389], ["Sr", 0.0596, 0.2607, 0.5202], ["O", 0.7602, 0.6951, 0.1744], ["O", 0.2215, 0.7783, 0.9225], ["O", 0.9089, 0.9253, 0.7085], ["N", 0.6689, 0.1301, 0.3437], ["Sr", 0.5409, 0.9785, 0.9574], ["Ti", 0.612, 0.1109, 0.7183], ["O", 0.8478, 0.9872, 0.4911], ["O", 0.5233, 0.0401, 0.6067], ["O", 0.9999, 0.1188, 0.6531], ["O", 0.7495, 0.613, 0.9542], ["O", 0.5285, 0.1713, 0.8289], ["Ti", 0.5554, 0.7087, 0.5315], ["Sr", 0.3431, 0.7803, 0.3442], ["O", 0.5615, 0.509, 0.1178], ["Sr", 0.5744, 0.6778, 0.8599], ["Ti", 0.574, 0.2103, 0.2402], ["O", 0.9125, 0.645, 0.6885], ["O", 0.997, 0.4163, 0.6656], ["O", 0.0142, 0.0243, 0.9923], ["Sr", 0.1799, 0.1383, 0.9952], ["N", 0.4471, 0.8224, 0.536], ["O", 0.128, 0.6097, 0.7413], ["O", 0.9374, 0.405, 0.9129], ["O", 0.0938, 0.0272, 0.4666], ["O", 0.7997, 0.164, 0.9489], ["O", 0.1183, 0.2175, 0.8224], ["Sr", 0.834, 0.9708, 0.8898], ["Ti", 0.1364, 0.9791, 0.3236], ["Sr", 0.2895, 0.977, 0.5531], ["Ti", 0.8101, 0.0733, 0.3416], ["O", 0.0479, 0.8942, 0.212], ["N", 0.6583, 0.7393, 0.4122], ["O", 0.7675, 0.9148, 0.3014], ["Ti", 0.0281, 0.5627, 0.6408], ["N", 0.1366, 0.3375, 0.049], ["N", 0.4111, 0.5709, 0.3059], ["O", 0.6051, 0.4705, 0.8026], ["O", 0.7269, 0.4563, 0.6018], ["N", 0.2873, 0.0029, 0.3085], ["Sr", 0.2694, 0.2316, 0.2642], ["Sr", 0.5415, 0.3369, 0.9555], ["Sr", 0.3228, 0.6232, 0.6911], ["Ti", 0.7803, 0.7669, 0.3166], ["N", 0.418, 0.8766, 0.7885], ["O", 0.3378, 0.34, 0.9178], ["O", 0.2304, 0.5618, 0.038], ["O", 0.699, 0.8423, 0.9845], ["N", 0.8636, 0.0957, 0.1885], ["O", 0.4805, 0.893, 0.2272], ["Sr", 0.8102, 0.7811, 0.5845], ["Sr", 0.9993, 0.5037, 0.3229], ["N", 0.1925, 0.9775, 0.7805], ["O", 0.461, 0.7669, 0.9981], ["Sr", 0.7574, 0.485, 0.1218], ["Ti", 0.9816, 0.2266, 0.2636], ["Ti", 0.1382, 0.1106, 0.7225], ["Ti", 0.5238, 0.8884, 0.6758], ["Ti", 0.996, 0.4046, 0.0535], ["Ti", 0.2684, 0.4104, 0.0343], ["O", 0.3847, 0.6001, 0.8749], ["O", 0.9724, 0.5408, 0.1201]]}, "structure_after_r2scan": {"lattice_angstrom": [[12.198, 0.09, -0.152], [0.09, 12.064, -0.045], [-0.152, -0.045, 11.839]], "sites_fractional": [["O", 0.1678, 0.832, 0.3971], ["Sr", 0.5474, 0.7158, 0.1689], ["Ti", 0.0538, 0.7495, 0.4514], ["Ti", 0.2921, 0.5723, 0.2081], ["Sr", 0.3727, 0.2644, 0.7218], ["Sr", 0.8191, 0.5073, 0.7886], ["O", 0.7323, 0.1885, 0.6817], ["O", 0.5249, 0.3322, 0.6082], ["O", 0.2811, 0.427, 0.6435], ["N", 0.5395, 0.3426, 0.331], ["O", 0.0931, 0.6079, 0.505], ["O", 0.2339, 0.1568, 0.6163], ["Ti", 0.3806, 0.0031, 0.1799], ["Ti", 0.4855, 0.4531, 0.2325], ["N", 0.6557, 0.2667, 0.1182], ["Ti", 0.7947, 0.7297, 0.0273], ["Sr", 0.0454, 0.8003, 0.7973], ["Ti", 0.7915, 0.2018, 0.0878], ["Sr", 0.1519, 0.4148, 0.8099], ["Sr", 0.8993, 0.2286, 0.7963], ["O", 0.031, 0.8342, 0.5765], ["O", 0.3211, 0.7099, 0.1442], ["O", 0.6425, 0.9754, 0.7837], ["N", 0.4442, 0.1367, 0.1869], ["N", 0.6195, 0.7642, 0.6657], ["Sr", 0.0835, 0.7125, 0.1073], ["Sr", 0.5833, 0.9514, 0.3987], ["N", 0.8986, 0.313, 0.1378], ["O", 0.0817, 0.3202, 0.33], ["Ti", 0.5901, 0.458, 0.6569], ["N", 0.8925, 0.2005, 0.3869], ["O", 0.3323, 0.9919, 0.0119], ["Ti", 0.963, 0.985, 0.5774], ["O", 0.1698, 0.6089, 0.2788], ["O", 0.4972, 0.5686, 0.5865], ["Sr", 0.7008, 0.2772, 0.4933], ["N", 0.0827, 0.1072, 0.2127], ["Sr", 0.3946, 0.4293, 0.4766], ["Ti", 0.335, 0.6856, 0.9781], ["N", 0.9185, 0.7218, 0.3854], ["O", 0.9253, 0.7804, 0.9794], ["Ti", 0.2983, 0.9104, 0.8754], ["N", 0.3419, 0.4097, 0.1792], ["Ti", 0.9859, 0.0109, 0.1361], ["Sr", 0.0576, 0.2621, 0.5195], ["O", 0.7602, 0.6889, 0.1779], ["O", 0.2252, 0.7785, 0.9163], ["O", 0.9061, 0.9322, 0.7113], ["N", 0.6671, 0.1284, 0.343], ["Sr", 0.54, 0.9808, 0.9594], ["Ti", 0.6146, 0.1122, 0.7216], ["O", 0.8444, 0.9862, 0.4896], ["O", 0.5318, 0.0422, 0.6037], ["O", 0.9995, 0.1218, 0.652], ["O", 0.7537, 0.6054, 0.9558], ["O", 0.5284, 0.1734, 0.8291], ["Ti", 0.5569, 0.7094, 0.5332], ["Sr", 0.3431, 0.7854, 0.3398], ["O", 0.562, 0.5123, 0.115], ["Sr", 0.575, 0.6758, 0.8592], ["Ti", 0.5753, 0.2146, 0.2426], ["O", 0.913, 0.6489, 0.6894], ["O", 0.0005, 0.4228, 0.6549], ["O", 0.007, 0.0208, 0.9876], ["Sr", 0.171, 0.131, 0.9957], ["N", 0.451, 0.8251, 0.5319], ["O", 0.1268, 0.6094, 0.748], ["O", 0.9508, 0.4001, 0.9059], ["O", 0.0871, 0.0267, 0.4658], ["O", 0.7906, 0.1566, 0.9418], ["O", 0.1227, 0.2178, 0.8216], ["Sr", 0.8252, 0.9619, 0.8917], ["Ti", 0.1331, 0.9791, 0.3231], ["Sr", 0.2809, 0.965, 0.5582], ["Ti", 0.8057, 0.0701, 0.3384], ["O", 0.0478, 0.8903, 0.2117], ["N", 0.6626, 0.7398, 0.4161], ["O", 0.763, 0.9117, 0.2972], ["Ti", 0.0288, 0.5694, 0.6407], ["N", 0.1407, 0.3314, 0.0608], ["N", 0.4188, 0.5755, 0.3085], ["O", 0.6115, 0.4708, 0.8083], ["O", 0.7236, 0.4551, 0.6043], ["N", 0.2805, 0.005, 0.3039], ["Sr", 0.252, 0.234, 0.2577], ["Sr", 0.5382, 0.3431, 0.9536], ["Sr", 0.3151, 0.6179, 0.6822], ["Ti", 0.7807, 0.7655, 0.3196], ["N", 0.4166, 0.8904, 0.7821], ["O", 0.3361, 0.3413, 0.9173], ["O", 0.2337, 0.5568, 0.0352], ["O", 0.6926, 0.8302, 0.9853], ["N", 0.8559, 0.0881, 0.1829], ["O", 0.478, 0.8963, 0.2276], ["Sr", 0.8093, 0.787, 0.5881], ["Sr", 0.013, 0.5126, 0.3255], ["N", 0.1898, 0.9778, 0.7836], ["O", 0.4554, 0.7714, 0.9908], ["Sr", 0.7562, 0.48, 0.1289], ["Ti", 0.9738, 0.2245, 0.2608], ["Ti", 0.1391, 0.1106, 0.7205], ["Ti", 0.5251, 0.894, 0.6739], ["Ti", 0.9985, 0.3984, 0.0535], ["Ti", 0.2692, 0.4057, 0.0382], ["O", 0.387, 0.5984, 0.8681], ["O", 0.9749, 0.5346, 0.1218]]}, "run_times": ["r²SCAN and HSE06 on the channel's crystal in our DFT code (4 atoms): 11 s on 16 vCPUs (Intel Xeon).", "melt, quench and vibrations of the glass with PET-MAD, 6 runs (106 atoms): 2,241 to 2,331 s each on 4 vCPUs (AMD EPYC).", "r²SCAN relaxation of the glass in our DFT code, 6 runs (106 atoms): 180 to 660 s each on 16 vCPUs (AMD EPYC, Intel Xeon).", "levels of the glass in our DFT code, once with HSE06 and twice with dielectric-dependent PBE0, 6 runs (106 atoms): 313 to 678 s each on 16 vCPUs (AMD EPYC, Intel Xeon).", "melt and quench of the insulator on the channel with PET-MAD, 10 runs (291 atoms): 719 to 1,641 s each on 16 vCPUs (AMD EPYC, Intel Xeon).", "r²SCAN relaxation of the stack in our DFT code, 10 runs (381 atoms): 580 to 1,296 s each on 16 vCPUs (AMD EPYC, Intel Xeon)."]}